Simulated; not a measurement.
{"property": "segregation of a dopant, solute or vacancy to a planar fault", "host": "Ti", "host_structure": "hcp", "fault": "I2 stacking fault on (0 0 0 1)", "guest": "Os on a site of Ti", "series": ["Guests on sites of Ti at the I2 stacking fault on (0 0 0 1) in hcp Ti"], "definition": "A segregation energy is that of the cell with the guest at a site, less that with it at the reference, 10.5 Å from the fault's middle. A negative one means that the fault binds the guest.", "method": "r²SCAN, with plane waves and PAW, in a fixed periodic cell of 120 sites, in which the faults lie 23 Å apart and the guest 10.2 Å from its images. The learned potential PET-MAD, which knows no charge, relaxed 15 starts, with the guest or its neighbours pushed off each site. r²SCAN relaxed every atom, from each ideal site and from a form off it, keeping each start's symmetry. The plane waves faded out smoothly about a cutoff of 540 eV, with Gaussian smearing of 0.2 eV, and energies are taken to zero width. It was relaxed on 3×3×1 k-points, and its energy is on 6×6×2. The DFT code's search for lower electronic states ran on each final structure, on the coarser mesh, and included magnetic ones. PBEsol and RPBE repeated the main sites as single points on r²SCAN's structures, at 330 and 330 eV. The structures were scaled by 0.989 for PBEsol and 1.011 for RPBE, which brings the pure host to that functional's own volume. There is no spin–orbit coupling, and no vibration or temperature. Neighbours are listed out to 3.51 Å, or to 1.22 times the nearest one's distance if that is more. As the guest left the centre of a far site, it was also pushed that way at each site where it had stayed at the centre, and the opposite way to its move at every site, and relaxed again.", "known_errors": "No segregation energy has been checked directly. The changes that they imply in an intrinsic fault's energy missed their check against four measured alloys of Cu and Ag, with 5 to 10% of solute: all fell, as measured, but the median error was 75% (8 mJ/m²), and the three of Cu fell too far. Wider or longer cells, or denser k-meshes, moved the energies of ten substitutional solutes in nonmagnetic elemental metals by 0.005 eV (5%) on average, and at most by 0.02. Larger cells weren't tried in compounds. A search with three times the starts and no symmetry changed one of 13 cases drawn at random, none of them an interstitial, by over 0.01 eV. That was Ni in TiN, by 0.06, which can leave its site in several directions. A metal's expansion is an estimate, corrected by the finer mesh's stress and a guessed stiffness, and can differ by 0.05 Å from its relaxed structure's.", "doubts": ["Some of these results are doubtful; see the notes after them."], "segregation_energy_on_the_site_nearest_the_fault's_middle_eV": {"r2SCAN": -0.073, "PBEsol": -0.048, "RPBE": 0.007}, "agreement": "A method is within 0.01 of zero, so the sign is unsure. They span 0.08, or 188% of their mean size.", "lowest_site_near_the_fault": {"height_ang": -3.51, "segregation_energy_eV": {"r2SCAN": -0.181, "PBEsol": -0.203, "RPBE": -0.155}}, "sites": [{"height_ang": -1.17, "segregation_energy_eV": {"r2SCAN": -0.073, "PBEsol": -0.048, "RPBE": 0.007}, "r2SCAN": {"without_the_guest": {"stacking": "cubic", "neighbours_ang": "3 Ti at 2.888, 3 Ti at 2.895, 6 Ti at 2.936"}, "neighbours_ang": "1 Ti at 2.654, 1 Ti at 2.745, 1 Ti at 2.752, 1 Ti at 2.805, 1 Ti at 2.831, 2 Ti at 2.880, 1 Ti at 2.916, 1 Ti at 2.954, 1 Ti at 2.961, 1 Ti at 2.969, 1 Ti at 3.043", "move_off_the_site_ang": 0.08, "moment_muB": 0.0, "segregation_on_the_coarser_mesh_eV": -0.047}}, {"height_ang": -3.51, "segregation_energy_eV": {"r2SCAN": -0.181, "PBEsol": -0.203, "RPBE": -0.155}, "r2SCAN": {"without_the_guest": {"stacking": "hexagonal", "neighbours_ang": "3 Ti at 2.883, 3 Ti at 2.888, 6 Ti at 2.936"}, "neighbours_ang": "2 Ti at 2.597, 2 Ti at 2.692, 2 Ti at 2.706, 2 Ti at 3.058, 2 Ti at 3.074, 1 Ti at 3.171, 1 Ti at 3.212", "move_off_the_site_ang": 0.47, "moment_muB": 0.0, "segregation_on_the_coarser_mesh_eV": -0.158}}, {"height_ang": -5.84, "segregation_energy_eV": {"r2SCAN": -0.028}, "r2SCAN": {"without_the_guest": {"stacking": "hexagonal", "neighbours_ang": "3 Ti at 2.868, 3 Ti at 2.883, 6 Ti at 2.936"}, "neighbours_ang": "2 Ti at 2.594, 4 Ti at 2.699, 2 Ti at 3.032, 3 Ti at 3.156, 1 Ti at 3.158", "move_off_the_site_ang": 0.48, "segregation_on_the_coarser_mesh_eV": -0.027}}, {"height_ang": -8.16, "segregation_energy_eV": {"r2SCAN": 0.005}, "r2SCAN": {"without_the_guest": {"stacking": "hexagonal", "neighbours_ang": "3 Ti at 2.868, 3 Ti at 2.876, 6 Ti at 2.936"}, "neighbours_ang": "2 Ti at 2.590, 4 Ti at 2.698, 2 Ti at 3.033, 4 Ti at 3.155", "move_off_the_site_ang": 0.48, "segregation_on_the_coarser_mesh_eV": 0.01}}, {"height_ang": -10.48, "role": "the reference", "stands_at_eV": 0.0, "r2SCAN": {"without_the_guest": {"stacking": "hexagonal", "neighbours_ang": "3 Ti at 2.871, 3 Ti at 2.876, 6 Ti at 2.936"}, "neighbours_ang": "2 Ti at 2.586, 4 Ti at 2.701, 2 Ti at 3.030, 2 Ti at 3.155, 2 Ti at 3.160", "move_off_the_site_ang": 0.48}}], "change_in_the_fault's_energy_for_each_percent_of_those_sites_mJ_per_m2": {"about": "It's an estimate for dilute guests spread at random, with no segregation. One part sums the energies on the 6 atomic planes of Ti nearest the fault, and is uncertain by about 0.6, from the reference alone. The other is from the fault's own stress, as each per cent changes the lattice by −0.093%, taken as alike along all axes.", "r2SCAN": -12.9, "its_parts": {"from_the_sites": -12.1, "from_the_lattice": -0.7}}, "relaxation_volume_at_the_reference_from_the_cell's_pressure_r2SCAN_ang3": -4.9, "clean_fault_r2SCAN": {"energy_mJ_per_m2": 343, "expansion_along_the_normal_ang": 0.08, "volume_for_each_site_ang3": 17.38}, "perfect_crystal_r2SCAN": {"space_group": "P6_3/mmc (194)", "unstrained_cell_to_which_the_indices_refer": {"a_ang": 2.936, "b_ang": 2.936, "c_ang": 4.639, "alpha": 90.0, "beta": 90.0, "gamma": 120.0}, "bulk_modulus_at_fixed_shape_and_sites_GPa": 117}, "structures_r2SCAN": {"about": "The atoms are those nearest the guest, in Å from it, with z along the fault's normal.", "cell_ang": [[8.808, -5.085, 0.0], [0.0, 10.17, 0.0], [-1.468, -0.848, 23.278]], "at_a_height_of_-1.17_ang": ["Os 0.000 0.000 0.000", "Ti 0.156 -1.594 2.115", "Ti -0.078 1.544 -2.268", "Ti -1.369 0.851 2.231", "Ti 2.805 -0.024 0.026", "Ti -2.826 -0.009 -0.173", "Ti 1.495 -0.729 -2.349", "Ti -1.265 -0.978 -2.397", "Ti -1.405 -2.555 -0.056", "Ti -1.436 2.582 0.011", "Ti 1.554 0.914 2.349", "Ti 1.530 2.542 -0.115", "Ti 1.530 -2.623 -0.201", "Ti -2.876 -1.689 2.292", "Ti -2.915 1.792 -2.383", "Ti 0.088 3.486 2.349", "Ti 3.061 -1.715 2.345", "Ti 3.105 1.632 -2.387", "Ti -0.043 -3.534 -2.426", "Ti 0.066 -0.015 -4.702", "Ti -1.353 -0.834 4.565", "Ti -4.257 0.834 2.258", "Ti 1.532 -0.844 4.591", "Ti 0.061 1.731 4.605", "Ti -1.328 4.127 -2.362", "Ti -1.406 -4.184 2.270", "Ti 1.574 -4.163 2.262", "Ti -2.816 3.422 2.320", "Ti 4.330 -0.912 -2.341", "Ti -4.354 2.529 0.001"], "at_the_reference": ["Os 0.000 0.000 0.000", "Ti 1.099 2.341 -0.003", "Ti 2.577 -0.219 -0.003", "Ti 0.987 -1.107 -2.257", "Ti -0.465 1.408 -2.257", "Ti 0.990 -1.106 2.257", "Ti -0.463 1.410 2.257", "Ti 1.069 -2.835 -0.003", "Ti -1.921 2.343 -0.003", "Ti -1.846 -1.066 2.325", "Ti -1.847 -1.067 -2.327", "Ti -1.719 -2.651 -0.005", "Ti -3.156 -0.163 -0.005", "Ti 2.514 1.452 2.289", "Ti 2.513 1.451 -2.291", "Ti -0.416 -3.677 2.345", "Ti -3.393 1.479 2.345", "Ti -0.415 -3.677 -2.346", "Ti -3.392 1.479 -2.346", "Ti -0.414 -0.239 4.594", "Ti -0.413 -0.239 -4.604", "Ti 4.034 2.329 -0.005", "Ti 3.984 -1.087 -2.306", "Ti 1.050 3.994 -2.306", "Ti 3.985 -1.088 2.306", "Ti 1.050 3.995 2.306", "Ti -0.435 4.854 -0.004", "Ti 3.986 -2.803 -0.004", "Ti 2.512 -3.613 2.341", "Ti 2.511 -3.614 -2.343"]}, "notes_on_the_results": {"doubts": ["The lowest form found isn't the same at every site, so a lower one may have been missed at some.", "The guest lies 0.48 Å off its site at the reference, and not every direction was tried at each site. ", "r²SCAN gave the host's atoms moments of up to 0.27 μB, though it isn't a magnet. It tends to overstate metals' magnetism."]}, "run_times": ["r²SCAN relaxation of the perfect crystal, in the DFT code (2 atoms): 17 s on 8 vCPUs (AMD EPYC).", "r²SCAN relaxation of a fault, with single points of it and of the perfect crystal, in the DFT code (10 atoms): 127 s on 16 vCPUs (AMD EPYC).", "a search of a guest's sites and forms on the learned potential PET-MAD (120 atoms): 30 s on 16 vCPUs (Intel Xeon).", "r²SCAN runs of the wide cell without a guest, in the DFT code, 2 runs (120 atoms): 96 to 194 s each on 16 vCPUs (AMD EPYC).", "r²SCAN relaxation and single point of a guest at one site, in the DFT code, 14 runs (120 atoms): 1,752 to 9,299 s each on 32 vCPUs (AMD EPYC, AMD EPYC 9755, Intel Xeon).", "r²SCAN relaxation and single point of a guest at one site, in the DFT code (120 atoms): 333 s on one H100.", "PBEsol search for the perfect crystal's volume, in the DFT code (2 atoms): 5 s on 8 vCPUs (AMD EPYC).", "PBEsol single points on r²SCAN's structures, in the DFT code (120 atoms): 541 s on 16 vCPUs (Intel Xeon).", "PBEsol single points on r²SCAN's structures, in the DFT code, 2 runs (120 atoms): 29 s each on one H100.", "RPBE search for the perfect crystal's volume, in the DFT code (2 atoms): 7 s on 8 vCPUs (AMD EPYC).", "RPBE single points on r²SCAN's structures, in the DFT code (120 atoms): 1,555 s on 16 vCPUs (Intel Xeon).", "RPBE single points on r²SCAN's structures, in the DFT code, 2 runs (120 atoms): 33 to 34 s each on one H100."]}